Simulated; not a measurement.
{"material": "Hf0.5Zr0.5O2 with La on 3.12% of the cation sites, Ga on 3.12% of the cation sites and compensating vacancies on 1.56% of the O sites, stress-free", "series": ["Hf0.5Zr0.5O2 with 1 La on cation sites, 1 X on cation sites and 1 anion vacancy, in a cell of 32 formula units, stress-free: the element X changes", "Fluorite oxides with 1 La on cation sites, 1 Ga on cation sites and 1 anion vacancy, in a cell of 32 formula units, stress-free: the host changes", "Hf0.5Zr0.5O2 with 1 X on cation sites, 1 Ga on cation sites and 1 anion vacancy, in a cell of 32 formula units, stress-free: the element X changes", "Hf0.5Zr0.5O2 with n La on cation sites, n Ga on cation sites and n anion vacancies, in a cell of 32 formula units, stress-free: the number n changes"], "method": "Plane-wave PAW DFT in our DFT code, with static nuclei, in a neutral periodic cell of 32 formula units, Hf15Zr15LaGaO63. Structures were searched with the learned potential PET-MAD, which also proposed the steps, and relaxed on r²SCAN+rVV10's forces at the k-point (¼, ¼, ¼). Values in r²SCAN, PBEsol and LDA are each relaxed again in that functional, on its own lattice, and HSE06's are single points on the r²SCAN+rVV10 structures. Energies, gaps and charges are taken on four k-points that include Γ, after a search for lower electronic states, which also tries spin in the main method, and in the others if the gap is narrow. A gap is between the last filled and the first empty level there, a defect's included. The smooth cutoff is centred at 570 eV, or 510 eV in HSE06. The cell's edges are free and its angles held, but for the monoclinic phase's own. The polar phase's long axis is a, its polar and spacer layers alternate along b, and its polar axis is c. Space groups are those of the pure oxides. Each phase was tested for a plateau by relaxing its atoms further, towards 0.001 eV/Å, and then its cell if they moved, and any fall of over 0.5 meV per formula unit was kept. The cations are in one fixed quasi-random arrangement. Coordinations are Hoppe's effective ones, with their weighted bond lengths. PET-MAD tried each compensating vacancy or guest anion on each site in turn, separately in each stress-free phase. The search for the tetragonal phase leans against forms in which Hf and Zr lose their eighth bond, and of two searches for a sevenfold phase, one that keeps it whole is preferred to one that half collapses. Two cells' levels are lined up by the mean electrostatic potential at their O atoms. There is no vibrational, surface or interface energy.", "known_errors": ["The checks against measurements give mean differences, for r²SCAN+rVV10 unless another method is named. Our marks were set beforehand. A value's is in brackets, and changes between compositions or stresses have to be within 50% of their size, with 80% going the right way.", "The polar phase's lattice constants, against measured ones of HfO2 with Ce, Y or Zr and of ZrO2: 0.6% off on 16 values (mark 1%). This met our marks.", "The HSE06 gap, against a film of Hf0.5Zr0.5O2: 6% too high on 1 value (mark 10%). This met our marks.", "The tetragonal phase's energy over the monoclinic's at 0 K, against the heats of that change in hot HfO2 and ZrO2: 28% too high on 2 values (mark 30%); the change is 98% off. This missed our marks.", "Whether the dopants with which one lab found a high remanent polarisation (Y, La, Sr, Ba, Nd, Sm and Er) favour polar over monoclinic HfO2, at 6.25%, more than those with a low one (Al, Ga, In, Mg, Co and Ni): 42 of 42 pairs go the right way. This met our marks. The order within either group wasn't tested.", "Which way HfO2's phases move with more Y, Sr, Ba, Mg or Ce, against experiment: 5 of 6 go the right way. This met our marks. The wrong one is Mg's.", "Other dopants weren't checked, nor the effects of vacancies or strain.", "VASP's r²SCAN+rVV10 differs by 6% on 23 energies (of 36 meV per formula unit on average).", "In undoped crystals, on 33 energies (of 47 meV per formula unit on average), the differences from the RPA are 6% for r²SCAN+rVV10, 33% for r²SCAN, 13% for PBEsol, 35% for LDA and 50% for HSE06.", "A doped cell's stress-free phases are searched twice, the second time harder. So a lower form may remain.", "Another quasi-random arrangement of the dopants changed 84 energies between phases by 24% on average, and 28 meV per formula unit at most."], "energy_over_the_polar_phase_meV_per_formula_unit": {"monoclinic (P2₁/c)": {"r²SCAN+rVV10": -19.0, "r²SCAN": -36.6, "PBEsol": -36.1, "LDA": -22.5, "HSE06": -48.9, "methods_agree_on_the_sign": "yes"}, "antipolar orthorhombic (Pbca)": {"r²SCAN+rVV10": -18.0, "r²SCAN": -14.4, "PBEsol": -15.6, "LDA": -18.0, "HSE06": -12.5, "methods_agree_on_the_sign": "yes"}, "tetragonal (P4₂/nmc)": {"r²SCAN+rVV10": 13.2, "r²SCAN": 12.6, "PBEsol": 9.0, "LDA": -1.3, "HSE06": 6.3, "methods_agree_on_the_sign": "too close to tell"}}, "lowest_of_these": {"r²SCAN+rVV10": "monoclinic or antipolar (within 2 meV)", "r²SCAN": "monoclinic", "PBEsol": "monoclinic", "LDA": "monoclinic", "HSE06": "monoclinic"}, "r²SCAN+rVV10_over_the_polar_phase_in_two_other_quasi_random_arrangements_searched_once_meV_per_formula_unit": [{"monoclinic": -7.6, "antipolar": -14.9, "tetragonal": 11.9, "Pbcn": 65.6}, {"monoclinic": -25.6, "antipolar": -13.5, "tetragonal": 0.4}], "changes": {"from": "Hf0.5Zr0.5O2, stress-free", "the monoclinic (P2₁/c) phase's energy over the polar phase's, in meV per formula unit": {"r²SCAN+rVV10": 19.9, "r²SCAN": 19.1, "PBEsol": 20.3, "LDA": 21.7, "HSE06": 16.7, "methods_agree_on_the_sign": "yes"}, "the antipolar orthorhombic (Pbca) phase's energy over the polar phase's, in meV per formula unit": {"r²SCAN+rVV10": -1.2, "r²SCAN": -1.4, "PBEsol": -1.6, "LDA": -2.1, "HSE06": -2.0, "methods_agree_on_the_sign": "too close to tell"}, "the tetragonal (P4₂/nmc) phase's energy over the polar phase's, in meV per formula unit": {"r²SCAN+rVV10": -40.7, "r²SCAN": -43.8, "PBEsol": -41.5, "LDA": -40.5, "HSE06": -47.9, "methods_agree_on_the_sign": "yes"}, "the polar phase's gap, in eV": {"r²SCAN+rVV10": -0.57, "r²SCAN": -0.56, "PBEsol": -0.51, "LDA": -0.53, "HSE06": -0.62, "methods_agree_on_the_sign": "yes"}, "the polar phase's last filled and first empty levels, in eV": {"HSE06": [0.01, -0.61]}}, "phases": {"polar orthorhombic (Pca2₁)": {"search": "PET-MAD relaxed 91 starts, of which 91 kept this phase, and r²SCAN+rVV10 refined 13.", "r²SCAN+rVV10": {"a_b_c_A": [5.253, 5.031, 5.084], "volume_per_cation_site_A3": 33.59, "by_element": {"La": {"coordination": 6.4, "bond_A": 2.414, "bader_charge_e": 2.12}, "Hf": {"coordination": 6.7, "bond_A": 2.128, "bader_charge_e": 2.73}, "Zr": {"coordination": 6.7, "bond_A": 2.144, "bader_charge_e": 2.69}, "Ga": {"coordination": 4.8, "bond_A": 1.969, "bader_charge_e": 1.99}, "O": {"coordination": 3.3, "bond_A": 2.132, "bader_charge_e": -1.35}}, "mean_anion_shifts_from_fluorite_A": {"tetragonal_along_a": 0.34, "polar_along_c": 0.278, "antipolar_along_c": 0.305}, "rms_shift_from_the_pure_phase_A": 0.15}, "r²SCAN": {"a_b_c_A": [5.268, 5.045, 5.101]}, "PBEsol": {"a_b_c_A": [5.245, 5.028, 5.079]}, "LDA": {"a_b_c_A": [5.2, 4.988, 5.034]}, "gap_eV": {"r²SCAN+rVV10": 4.01, "r²SCAN": 4.02, "PBEsol": 3.52, "LDA": 3.52, "HSE06": 5.1}, "lowest_sites_found": [{"what": "anion vacancy", "bonded_sites": ["Hf", "La", "Zr"], "nearest_dopant_A": 2.0}]}, "monoclinic (P2₁/c)": {"search": "PET-MAD relaxed 91 starts, of which 91 kept this phase, and r²SCAN+rVV10 refined 14.", "r²SCAN+rVV10": {"a_b_c_A": [5.299, 5.119, 5.196], "angles_deg": [90.0, 90.0, 98.8], "volume_per_cation_site_A3": 34.82, "by_element": {"La": {"coordination": 5.9, "bond_A": 2.366, "bader_charge_e": 2.13}, "Hf": {"coordination": 6.6, "bond_A": 2.122, "bader_charge_e": 2.72}, "Zr": {"coordination": 6.6, "bond_A": 2.138, "bader_charge_e": 2.68}, "Ga": {"coordination": 5.6, "bond_A": 2.025, "bader_charge_e": 2.02}, "O": {"coordination": 3.4, "bond_A": 2.131, "bader_charge_e": -1.35}}}, "r²SCAN": {"a_b_c_A": [5.33, 5.141, 5.195], "angles_deg": [90.0, 90.0, 99.0]}, "PBEsol": {"a_b_c_A": [5.301, 5.12, 5.187], "angles_deg": [90.0, 90.0, 99.1]}, "LDA": {"a_b_c_A": [5.244, 5.074, 5.154], "angles_deg": [90.0, 90.0, 99.1]}, "gap_eV": {"r²SCAN+rVV10": 3.95, "r²SCAN": 4.01, "PBEsol": 3.48, "LDA": 3.43, "HSE06": 5.0}, "last_filled_and_first_empty_levels'_shifts_from_the_polar_phase_eV": {"HSE06": [0.06, -0.04]}, "lowest_sites_found": [{"what": "anion vacancy", "bonded_sites": ["Hf", "La", "Zr"], "nearest_dopant_A": 2.1}]}, "antipolar orthorhombic (Pbca)": {"search": "PET-MAD relaxed 91 starts, of which 91 kept this phase, and r²SCAN+rVV10 refined 6.", "r²SCAN+rVV10": {"a_b_c_A": [5.239, 5.015, 5.078], "volume_per_cation_site_A3": 33.35, "by_element": {"La": {"coordination": 6.4, "bond_A": 2.423, "bader_charge_e": 2.13}, "Hf": {"coordination": 6.7, "bond_A": 2.127, "bader_charge_e": 2.72}, "Zr": {"coordination": 6.8, "bond_A": 2.149, "bader_charge_e": 2.69}, "Ga": {"coordination": 5.5, "bond_A": 2.017, "bader_charge_e": 2.01}, "O": {"coordination": 3.4, "bond_A": 2.135, "bader_charge_e": -1.35}}}, "r²SCAN": {"a_b_c_A": [5.249, 5.029, 5.093]}, "PBEsol": {"a_b_c_A": [5.233, 5.01, 5.072]}, "LDA": {"a_b_c_A": [5.192, 4.97, 5.029]}, "gap_eV": {"r²SCAN+rVV10": 4.29, "r²SCAN": 4.31, "PBEsol": 3.79, "LDA": 3.79, "HSE06": 5.39}, "last_filled_and_first_empty_levels'_shifts_from_the_polar_phase_eV": {"HSE06": [-0.07, 0.22]}, "lowest_sites_found": [{"what": "anion vacancy", "bonded_sites": ["Hf", "Hf", "La"], "nearest_dopant_A": 2.0}]}, "tetragonal (P4₂/nmc)": {"search": "PET-MAD relaxed 99 starts, of which 99 kept this phase, and r²SCAN+rVV10 refined 18.", "r²SCAN+rVV10": {"a_b_c_A": [5.187, 5.079, 5.09], "volume_per_cation_site_A3": 33.52, "by_element": {"La": {"coordination": 7.7, "bond_A": 2.443, "bader_charge_e": 2.15}, "Hf": {"coordination": 6.6, "bond_A": 2.138, "bader_charge_e": 2.73}, "Zr": {"coordination": 6.5, "bond_A": 2.145, "bader_charge_e": 2.69}, "Ga": {"coordination": 4.0, "bond_A": 1.879, "bader_charge_e": 2.0}, "O": {"coordination": 3.3, "bond_A": 2.136, "bader_charge_e": -1.36}}, "rms_shift_from_the_pure_phase_A": 0.23, "share_of_Hf_and_Zr_with_eight_bonds_of_those_that_vacancies_allow": 0.8}, "r²SCAN": {"a_b_c_A": [5.222, 5.092, 5.106]}, "PBEsol": {"a_b_c_A": [5.174, 5.074, 5.083]}, "LDA": {"a_b_c_A": [5.078, 5.046, 5.046]}, "gap_eV": {"r²SCAN+rVV10": 4.56, "r²SCAN": 4.59, "PBEsol": 4.06, "LDA": 4.02, "HSE06": 5.72}, "last_filled_and_first_empty_levels'_shifts_from_the_polar_phase_eV": {"HSE06": [-0.03, 0.59]}, "lowest_sites_found": [{"what": "anion vacancy", "bonded_sites": ["Hf", "Hf", "Hf", "Zr"], "nearest_dopant_A": 4.3}]}, "non-polar orthorhombic (Pbcn)": {"search": "PET-MAD relaxed 123 starts, of which 109 kept this phase, and r²SCAN+rVV10 refined 8.", "not_found": "In r²SCAN+rVV10 it relaxed to a structure nearer to the polar phase. It ended 0.15 Å rms from the pure polar phase, with 0 atoms over 0.7 Å from its sites, and 8% of the way to another variant of it. That end lies at +0.0 meV per formula unit from the polar phase."}}, "r²SCAN+rVV10_structure_of_the_polar_phase": {"cell_A": [[10.506, 0.0, 0.0], [0.0, 10.062, 0.0], [0.0, 0.0, 10.168]], "fractional_positions": {"La": "0.0036 0.9863 0.0040", "Hf": "0.0189 0.0114 0.4971; 0.9860 0.2442 0.7505; 0.0180 0.5082 0.4931; 0.9847 0.7403 0.2554; 0.2689 0.2382 0.5035; 0.2705 0.7399 0.4925; 0.4821 0.2461 0.2509; 0.4845 0.2417 0.7508; 0.5090 0.5091 0.0005; 0.5172 0.5082 0.4988; 0.4790 0.7389 0.2477; 0.7362 0.0135 0.7460; 0.7668 0.2484 0.9994; 0.7688 0.2413 0.4992; 0.7473 0.7360 0.0094", "Zr": "0.9897 0.2488 0.2483; 0.0198 0.5210 0.0036; 0.9893 0.7343 0.7265; 0.2350 0.0124 0.2548; 0.2364 0.0102 0.7501; 0.2625 0.2458 0.0003; 0.2341 0.5088 0.7449; 0.2688 0.7396 0.9986; 0.5162 0.0129 0.0006; 0.5187 0.0099 0.4974; 0.4840 0.7426 0.7467; 0.7362 0.0159 0.2453; 0.7327 0.5080 0.2518; 0.7341 0.5075 0.7523; 0.7634 0.7437 0.5019", "Ga": "0.2375 0.4869 0.2782", "O": "0.1345 0.1487 0.1287; 0.1214 0.1525 0.3788; 0.1328 0.1450 0.6242; 0.1219 0.1576 0.8719; 0.0750 0.4291 0.1862; 0.1860 0.4093 0.4424; 0.0648 0.4141 0.6777; 0.1850 0.4202 0.9334; 0.1031 0.6923 0.1012; 0.1252 0.6401 0.3623; 0.1332 0.6463 0.6117; 0.1169 0.6484 0.8615; 0.0627 0.9230 0.2274; 0.1912 0.9167 0.4488; 0.0599 0.9168 0.6958; 0.1965 0.9098 0.9274; 0.3858 0.1106 0.1252; 0.3710 0.1059 0.3769; 0.3866 0.1057 0.6257; 0.3685 0.1080 0.8753; 0.3171 0.3452 0.1892; 0.4361 0.3380 0.4353; 0.3166 0.3372 0.6844; 0.4345 0.3404 0.9305; 0.3826 0.6123 0.1182; 0.3677 0.5977 0.3671; 0.3828 0.6053 0.6185; 0.3678 0.6052 0.8693; 0.3178 0.8445 0.1814; 0.4367 0.8373 0.4282; 0.3166 0.8378 0.6786; 0.4439 0.8417 0.9285; 0.6328 0.1501 0.1235; 0.6205 0.1473 0.3727; 0.6341 0.1479 0.6229; 0.6166 0.1450 0.8738; 0.5664 0.4109 0.1798; 0.6843 0.4105 0.4329; 0.5668 0.4128 0.6837; 0.6841 0.4179 0.9338; 0.6254 0.6440 0.1296; 0.6150 0.6465 0.3767; 0.6339 0.6439 0.6274; 0.6133 0.6450 0.8781; 0.5750 0.9056 0.1749; 0.6885 0.9121 0.4255; 0.5706 0.9115 0.6776; 0.7075 0.9139 0.9285; 0.8771 0.1217 0.1281; 0.8722 0.1057 0.3747; 0.8853 0.1068 0.6225; 0.8606 0.1216 0.8679; 0.8215 0.3477 0.1785; 0.9333 0.3422 0.4287; 0.8148 0.3406 0.6783; 0.9296 0.3580 0.9238; 0.8707 0.6064 0.1258; 0.8679 0.6090 0.3750; 0.8817 0.5980 0.6220; 0.8722 0.6493 0.8787; 0.8333 0.8527 0.1588; 0.9399 0.8327 0.4473; 0.8182 0.8415 0.6834"}}, "run_times": ["one phase's search with PET-MAD, and its r²SCAN+rVV10 relaxations in our DFT code, 20 runs (95 atoms): 270 to 2,315 s each on 8 vCPUs (AMD EPYC, AMD EPYC 9755, Intel Xeon).", "tighter r²SCAN+rVV10 relaxations of the phases in our DFT code, 13 runs (95 atoms): 66 to 274 s each on 8 vCPUs (AMD EPYC, Intel Xeon).", "r²SCAN+rVV10 single points in our DFT code, with a search for lower electronic states and Bader charges (95 atoms): 1,476 s on 8 vCPUs (AMD EPYC).", "the phases, bands and saddle relaxed again in r²SCAN, in our DFT code, with steps from PET-MAD (95 atoms): 2,506 s on 8 vCPUs (Intel Xeon).", "tighter r²SCAN relaxations of the phases in our DFT code (95 atoms): 422 s on 8 vCPUs (Intel Xeon).", "r²SCAN single points in our DFT code, with a search for lower electronic states (95 atoms): 786 s on 8 vCPUs (Intel Xeon).", "the phases, bands and saddle relaxed again in PBEsol, in our DFT code, with steps from PET-MAD (95 atoms): 1,263 s on 8 vCPUs (AMD EPYC).", "tighter PBEsol relaxations of the phases in our DFT code (95 atoms): 188 s on 8 vCPUs (AMD EPYC).", "PBEsol single points in our DFT code, with a search for lower electronic states (95 atoms): 172 s on 8 vCPUs (AMD EPYC).", "the phases, bands and saddle relaxed again in LDA, in our DFT code, with steps from PET-MAD (95 atoms): 2,915 s on 8 vCPUs (Intel Xeon).", "tighter LDA relaxations of the phases in our DFT code (95 atoms): 242 s on 8 vCPUs (Intel Xeon).", "LDA single points in our DFT code, with a search for lower electronic states (95 atoms): 234 s on 8 vCPUs (Intel Xeon).", "HSE06 single points in our DFT code, with a search for lower electronic states (95 atoms): 2,350 s on 16 vCPUs (AMD EPYC).", "r²SCAN+rVV10 single points in our DFT code, with a search for lower electronic states, 3 runs (95 atoms): 234 to 513 s each on 8 vCPUs (AMD EPYC, Intel Xeon).", "HSE06 single points in our DFT code, with a search for lower electronic states, 2 runs (95 atoms): 14 to 117 s each on one H100."]}